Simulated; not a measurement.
{"formula": "La2YRhO6", "space_group": "P2_1/c", "property": "point defect", "of": {"defect": "interstitial O"}, "method": {"name": "r²SCAN supercell at one k-point, searched from several starting structures in PBEsol, corrected for its size, and set against HSE06's band edges", "program": "VASP 6.6.1, with our DFT code for the band edges and the permittivity, and pydefect 0.10.1 for the correction"}, "notes": ["Charges from 0 to −2 were calculated, in a supercell of 80 atoms whose images lie 11.4 Å apart. There, at one mean-value k-point, away from Γ, VASP relaxed nine defect structures with PBEsol, and then, with r²SCAN, the best at each charge that the defect held. A relaxation stops, often at its first step in the second functional, once it is predicted to gain under 4 meV more in the first or 8 meV in the second, and that gain is counted. One that runs out of steps may have up to 50 meV left. The size correction (after Kumagai and Oba) uses a static permittivity of 21 to 23 by axis.", "Each charge's spin was chosen at a k-point that splits degenerate levels, and in PBEsol unless another came close there, so a higher one may be the true one. Only its likeliest places were calculated, so a lower one may have been missed. Only the nearest neighbours are listed, so longer bonds may be left out. In such a compound of Rh, HSE06's gap may be too wide as well as too narrow, and the levels' depths err with it. The edges' error also passes into the formation energies of charged states, and of those with a shallow or localised carrier.", "The remaining notes are on the crystal's structure and ground state.", "In our tests on compounds of Rh, Ir, Pd, Pt or Au with oxygen or a halogen, the gap in r²SCAN was typically 30 to 50% narrower than HSE06's, which may itself be too wide."], "structure": {"cell": {"a": 5.712, "b": 5.904, "c": 9.88, "beta": 124.25}, "sites": [["La", "4e", 0.2673, 0.0536, 0.7509], ["Y", "2a", 0, 0, 0], ["Rh", "2d", 0.5, 0, 0.5], ["O", "4e", 0.1536, 0.0382, 0.2612], ["O", "4e", 0.2649, 0.6949, 0.0554], ["O", "4e", 0.3678, 0.2098, 0.0563]], "relaxed_in": "r²SCAN", "starting_structure": "a calculated one from the Alexandria database"}, "values": {"host_band_gap_eV": 3.63, "stable_charges": [0, -2], "further_charges_may_be_stable": true, "transition_levels": [{"charges": "0/-2", "above_valence_band_eV": 1.48, "below_conduction_band_eV": 2.15}], "formation_energy_with_fermi_level_at_valence_band_top_eV": {"0": 1.99, "-1": 3.53, "-2": 4.93}, "formation_energy_with_fermi_level_in_mid_gap_eV": 1.31, "growth_for_these_energies": {"favours_the_defect": "most", "chemical_potentials_from_elements_at_0_K_eV": {"O": -1.1}, "in_equilibrium_with": ["the phases into which the crystal would decompose, in its place", "O₂ gas at 1000 K and 1 bar"]}, "opposite_growth": {"chemical_potentials_from_elements_at_0_K_eV": {"O": -1.83}, "in_equilibrium_with": ["the phases into which the crystal would decompose, in its place", "elemental Rh", "solid La₂O₃ from the Materials Project", "solid LaRhO₃ from the Materials Project"], "adds_to_formation_energy_eV": 0.73}}, "ground_state": {"method": "r²SCAN", "program": "our DFT code", "energy_above_hull_meV_per_atom": 32, "magnetic_order": "none"}, "notes_on_the_results": {"notes": ["Aligned by the mean electrostatic potential, HSE06's valence-band top lies 0.99 eV below r²SCAN's, and its conduction-band bottom 0.57 eV above r²SCAN's, whose gap is 2.07 eV with the supercell's settings. Unless it is said below, a deep level stays put while those edges move, so its depth changes by that edge's shift.", "The level (0/−2) takes more than one electron at once, but there the charge −1 lies 0.07 eV higher, so near that a negative U isn't shown.", "At a charge of −2, it has 2 La at 2.13 to 2.22 Å, 1 Y at 2.16 Å and 3 O at 2.36 to 2.51 Å, and one O atom has moved 0.8 Å away from it. At a charge of 0, it has 1 O at 1.52 Å.", "These energies put the crystal 32 meV per atom above its competing phases of other formulas, so it is taken as level with them, which narrows the chemical potentials' range or fixes them. From its element at 0 K, whatever else that would form, it costs 1.10 eV less.", "At a charge of 0 the defect can capture an electron from the conduction-band bottom, which frees 2.08 eV. Its luminescence isn't settled, since with the atoms held the charge of −1 didn't stay on the defect, so these numbers are only for information. The atoms then rearrange, by 17.1 amu^½ Å in mass-weighted distance, and give 1.89 eV to phonons, so the emission peaks at 0.19 eV. Of that relaxation, 0.14 eV is the correction for the cell's size, mostly for the ions' polarisation beyond it. The motion and its forces are only those within the cell. An atom moves by 1.5 Å or more, so that distance is too long if a like site lies nearer. By the forces that set off that motion, the phonons' mean energy is 15 meV, and so the Huang–Rhys factor is 129. That makes the band 0.39 eV wide at half its height in the cold, and 0.75 eV at 300 K. The two states' parabolas cross 0.00 eV up, which is the classical barrier to capture without light. Any error in HSE06's gap passes into these energies. This capture is at the level (0/−1), 1.55 eV above the valence-band top and 2.08 eV below the conduction-band bottom. That isn't among the levels above, since the state at a charge of −1 misses being stable by 0.07 eV where it comes nearest. In that state, with one unpaired electron and 74% of the atoms' spin on two O, it has 3 O at 2.09 to 2.50 Å, 1 Y at 2.20 Å and 2 La at 2.25 to 2.28 Å.", "No run was made at a positive charge, since the search stops where PBEsol shows no level of the defect's own for more holes, so such a state isn't ruled out.", "O₂ is taken as no richer than at 1000 K and 1 bar, and all else is at 0 K. With the Fermi level less than 1.16 eV below the conduction-band bottom its energy is below zero, so it would form until it had pushed the Fermi level back."], "on_the_method": {"known_error": "This sort of defect wasn't checked systematically, but donors' levels deeper than 0.1 eV were 0.4 eV from measured ones on average, and anion vacancies' 0.6 eV; formation energies were 0.5 eV off for Schottky and Frenkel pairs, nearly all in halides, and a like calculation of neutral oxygen vacancies was 0.8 eV off."}}, "run_times": {"this_property": ["Our DFT code, r²SCAN single point (20 atoms, 36 k-points): 19 s on 4 vCPUs (Intel Xeon).", "Our DFT code, HSE06 single point with band energies (20 atoms, 36 k-points, bands at 6 k-points): 3.5 min on 16 vCPUs (Intel Xeon).", "Our DFT code, r²SCAN single point with band energies (20 atoms, 80 k-points, bands at 4 k-points): 24 s on 4 vCPUs (Intel Xeon).", "Our DFT code, r²SCAN DFPT Γ-point phonons, permittivity and Born charges with their ground state (20 atoms, 60 k-points, further k-points of its own for the field's response): 96 s on 16 vCPUs (Intel Xeon).", "pydefect, finite-size charge corrections, 17 runs: 2 to 3 s each on 4 vCPUs, summing to 40 s.", "Its runs, timed or not, include those on the perfect crystal, and any on an element, but not those behind its hull of competing phases."]}}